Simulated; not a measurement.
{"formula": "MgBeSe2", "space_group": "I-42d", "property": "effective masses", "method": {"name": "r²SCAN without spin–orbit coupling or phonons, as the bare bands' conductivity masses, averaged over each edge's carriers at 300 K", "program": "The DFT code and BoltzTraP2 26.3.1", "known_error": "In our tests against HSE06 with spin–orbit coupling, r²SCAN's mean masses were 8% off for the electrons of 12 semiconductors and 13% off for the holes of nine, which were mostly too light."}, "notes": ["A carrier's mass is the harmonic mean over directions.", "The distance to the next band is the least at one k-point, among the states within 0.1 eV of the edge.", "The remaining notes are on the crystal's structure and ground state.", "The gap in r²SCAN is typically 20 to 30% too narrow, by our tests."], "structure": {"cell": {"a": 5.644, "c": 10.715}, "sites": [["Mg", "4a", 0, 0, 0], ["Be", "4b", 0, 0, 0.5], ["Se", "8d", 0.2962, 0.25, 0.125]], "relaxed_in": "r²SCAN", "starting_structure": "a calculated one from the Alexandria database"}, "values": {"electron_mass_mₑ": 0.39, "electron_masses_by_direction_mₑ": {"in the ab plane": 0.36, "along c": 0.49}, "electron_density_of_states_mass_mₑ": 0.39, "effective_density_of_conduction_states_at_300_K_per_cm3": 6.1e+18, "conduction_bottom_at": "Γ", "distance_to_the_next_conduction_band_eV": 0.52, "hole_mass_mₑ": 0.89, "hole_masses_by_direction_mₑ": {"in the ab plane": 0.92, "along c": 0.82}, "hole_density_of_states_mass_mₑ": 1.3, "effective_density_of_valence_states_at_300_K_per_cm3": 3.8e+19, "valence_top_at": "Γ", "distance_to_the_next_valence_band_eV": 0.0}, "ground_state": {"method": "r²SCAN", "program": "dft", "energy_above_hull_meV_per_atom": 44, "magnetic_order": "none"}, "run_times": {"this_property": ["r²SCAN single point with band energies, 2 runs (8 atoms, 75 k-points): 8 s (bands at 38 k-points) and 24 s (bands at 168 k-points) on 4 vCPUs (Intel Xeon).", "r²SCAN single point with band energies, 4 runs (8 atoms, 75 k-points): from 9 s (bands at 239 k-points) to 14 s (bands at 252 k-points) on 16 vCPUs (AMD EPYC), summing to 42 s.", "BoltzTraP2, band interpolation and Boltzmann transport (8 atoms, 5 bands, 669 irreducible k-points): 21 s on 4 vCPUs (AMD EPYC).", "Together these used 15 vCPU-minutes."]}}